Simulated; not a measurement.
{"material": "LaSn3", "structure_type": "space group Pm-3m", "space_group": "Pm-3m (221)", "method": "Plane-wave PAW DFT, on a perfect, fully ordered crystal. r²SCAN, PBEsol and RPBE each relaxed it at 0 K within its space group, and searched its primitive cell for a lower electronic or magnetic state. Each keeps its own lattice. The main method is r²SCAN, whose lattice and moments any further method takes, with no such search. Spin–orbit coupling is left out unless it's named. Each film or square line is a flawless single crystal at 295 K, with the bulk's bands, and with walls that are assumed to scatter every electron diffusely. Grain boundaries, liners, surface states and confinement are left out, so the narrowest widths only show that model's limit. It's solved in the relaxation-time approximation, in which each state takes the transport time of the nearest patch of the Fermi surface in the bulk's full Boltzmann solution for scattering by phonons. A mean is over 192 evenly spread orientations, as for long grains in series.", "lab_check": "This model passed its lab check on elemental metals' films. With diffuse faces the main method differed from 16 measured rises in resistivity of thin single-crystal films, of 6 elemental metals and nearly all from one laboratory, by 39% on average (12 too low), where our limit for passing is 50%, and gave about half of the one magnet's. It differed from 12 less certain values by a factor of 1.5 on average. An earlier study of this model missed a stricter limit on more films. Lines are unchecked. No compound has a firm check.", "conventional_cell_by_method": {"r²SCAN": {"a_A": 4.8009}, "PBEsol": {"a_A": 4.7338}, "RPBE": {"a_A": 4.8644}}, "primitive_cell_in_r²SCAN": {"vectors_A": [[4.8009, 0.0, 0.0], [0.0, 4.8009, 0.0], [0.0, 0.0, 4.8009]], "fractional_sites": [["La", 0.0, 0.0, 0.0], ["Sn", 0.0, 0.5, 0.5], ["Sn", 0.5, 0.0, 0.5], ["Sn", 0.5, 0.5, 0.0]]}, "doubts": ["Some of these results are doubtful; see the notes after them."], "largest_difference_from_a_fuller_solution_on_the_Cartesian_axes_at_5_to_20_nm_percent": {"r²SCAN": 0.2, "PBEsol": 0.2, "RPBE": 0.2}, "widths_nm": [2, 3, 4, 5, 7, 10, 15, 20, 30, 50], "mean_resistivity_uohm_cm": {"r²SCAN": {"bulk": 26.8, "film": [50.0, 42.6, 38.7, 36.2, 33.4, 31.3, 29.7, 29.0, 28.2, 27.6], "line": [74.4, 58.4, 50.4, 45.5, 39.9, 35.8, 32.6, 31.1, 29.6, 28.4]}, "PBEsol": {"bulk": 19.2, "film": [41.3, 34.4, 30.8, 28.5, 25.8, 23.7, 22.1, 21.3, 20.6, 20.0], "line": [65.5, 50.2, 42.4, 37.7, 32.2, 28.1, 25.0, 23.4, 22.0, 20.8]}, "RPBE": {"bulk": 24.1, "film": [48.1, 40.5, 36.5, 34.0, 31.1, 28.9, 27.2, 26.3, 25.5, 24.9], "line": [73.7, 57.2, 48.8, 43.7, 37.9, 33.5, 30.2, 28.6, 27.0, 25.8]}}, "least_and_most_of_the_orientations_tried_in_r²SCAN_uohm_cm": {"film": {"5 nm": [34.8, 37.1], "10 nm": [30.7, 31.7], "20 nm": [28.7, 29.1]}, "line": {"5 nm": [44.4, 47.2], "10 nm": [35.3, 36.6], "20 nm": [30.9, 31.4]}}, "by_top_face_in_r²SCAN_uohm_cm": {"(001), with the current along [100]": {"film": {"5 nm": 37.0, "10 nm": 31.7, "20 nm": 29.1}, "line": {"5 nm": 47.1, "10 nm": 36.6, "20 nm": 31.4}}, "(001), with the current at right angles to [100]": {"film": {"5 nm": 37.0, "10 nm": 31.7, "20 nm": 29.1}, "line": {"5 nm": 47.0, "10 nm": 36.6, "20 nm": 31.4}}, "(110), with the current along [001]": {"film": {"5 nm": 37.0, "10 nm": 31.7, "20 nm": 29.1}, "line": {"5 nm": 47.0, "10 nm": 36.5, "20 nm": 31.4}}, "(110), with the current at right angles to [001]": {"film": {"5 nm": 34.8, "10 nm": 30.7, "20 nm": 28.7}, "line": {"5 nm": 44.4, "10 nm": 35.3, "20 nm": 30.9}}, "(111), with the current along [10-1]": {"film": {"5 nm": 35.2, "10 nm": 30.9, "20 nm": 28.8}, "line": {"5 nm": 44.4, "10 nm": 35.4, "20 nm": 30.9}}, "(111), with the current at right angles to [10-1]": {"film": {"5 nm": 35.2, "10 nm": 30.9, "20 nm": 28.8}, "line": {"5 nm": 45.0, "10 nm": 35.5, "20 nm": 30.9}}}, "no_result": {"r²SCAN with spin–orbit coupling": "Its harmonic phonons have imaginary modes, of up to 2.4i meV, beside which the resistivity has no converged value. With any such modes left out, the bulk's mean came to 32.6 µΩ cm at 295 K, which may be far off."}, "mean_resistivity_of_a_10_nm_line": {"range_across_methods_as_percent_of_their_mean": 23.0, "over_copper's_in_the_same_functional": {"r²SCAN": 4.4, "PBEsol": 3.51, "RPBE": 3.86}}, "mean_resistivity_of_a_5_nm_line": {"range_across_methods_as_percent_of_their_mean": 18.0, "over_copper's_in_the_same_functional": {"r²SCAN": 3.14, "PBEsol": 2.63, "RPBE": 2.83}}, "notes_on_the_results": {"doubts": ["Its lattice has imaginary harmonic phonons at 295 K in r²SCAN with spin–orbit coupling, of up to 2.4i meV. Whether the real crystal keeps this structure wasn't calculated."]}, "run_times": ["r²SCAN relaxation of the crystal, with a search for lower electronic states, in the DFT code (4 atoms): 17 s on 32 vCPUs (AMD EPYC).", "PBEsol relaxation of the crystal, with a search for lower electronic states, in the DFT code (4 atoms): 16 s on 32 vCPUs (AMD EPYC).", "RPBE relaxation of the crystal, with a search for lower electronic states, in the DFT code (4 atoms): 16 s on 32 vCPUs (AMD EPYC).", "r²SCAN phonons and phonon-limited resistivity, in the DFT code (4 atoms): 372 s on 32 vCPUs (Intel Xeon).", "PBEsol phonons and phonon-limited resistivity, in the DFT code (4 atoms): 122 s on 32 vCPUs (AMD EPYC).", "RPBE phonons and phonon-limited resistivity, in the DFT code (4 atoms): 186 s on 32 vCPUs (AMD EPYC).", "r²SCAN with spin–orbit coupling phonons and phonon-limited resistivity, in the DFT code (4 atoms): 2,354 s on 32 vCPUs (Intel Xeon)."]}